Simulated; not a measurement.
{"formula": "Ca2CuRhO6", "space_group": "P2_1/c", "property": "electric field gradients and quadrupole couplings", "method": {"name": "r²SCAN", "program": "dft", "known_error": "In our tests on 74 crystals, none a known magnet or with a U, 83 quadrupole couplings lay typically 10% from the measured ones, but small ones can be far off, and in four salts with nearly degenerate d orbitals Fe's Mössbauer splittings were mostly 1.6 to 3 times too large."}, "notes": ["The gradients are for atoms at rest. Vzz is the tensor's principal value of largest size. A coupling is the size of eQVzz/h, for the isotope's tabulated quadrupole moment Q (Stone, IAEA, INDC(NDS)-0833, 2021). A site's number counts its element's sites in the structure's order.", "The gradients are those of the magnetic state, whose order, uneven filling of the orbitals or slight distortion can give a site a gradient or an asymmetry that the structure's symmetry forbids. Where it makes a site's atoms differ, the largest is given. An NQR line leaves out the hyperfine field of that order, which would split it.", "The remaining notes are on the crystal's structure and ground state.", "Without a U, r²SCAN can turn an insulating oxide or halide with moments into a metal.", "r²SCAN can give a metal moments that are too large, or that the real one lacks, and can choose the wrong order."], "caution": "Some of these results are doubtful; see the notes after them.", "values": {"sites": {"Ca": {"Vzz_1e21_V_per_m2": -2.13, "asymmetry": 0.27, "isotope": "43Ca", "quadrupole_coupling_size_MHz": 2.1, "highest_NQR_line_MHz": 0.446}, "Cu": {"Vzz_1e21_V_per_m2": 0.83, "asymmetry": 0.39, "Vzz_axis": "at 76° to its shortest bond (to O)", "isotope": "63Cu", "quadrupole_coupling_size_MHz": 4.4, "highest_NQR_line_MHz": 2.26}, "Rh": {"Vzz_1e21_V_per_m2": 5.33, "asymmetry": 0.32}, "O1": {"Vzz_1e21_V_per_m2": 10.7, "asymmetry": 0.03, "isotope": "17O", "quadrupole_coupling_size_MHz": 6.62, "highest_NQR_line_MHz": 1.99}, "O2": {"Vzz_1e21_V_per_m2": 10.7, "asymmetry": 0.06, "isotope": "17O", "quadrupole_coupling_size_MHz": 6.63, "highest_NQR_line_MHz": 1.99}, "O3": {"Vzz_1e21_V_per_m2": 10.8, "asymmetry": 0.17, "isotope": "17O", "quadrupole_coupling_size_MHz": 6.68, "highest_NQR_line_MHz": 1.99}}}, "structure": {"cell": {"a": 5.316, "b": 5.522, "c": 9.244, "beta": 124.95}, "sites": [["Ca", "4e", 0.2343, 0.0603, 0.7489], ["Cu", "2a", 0, 0, 0], ["Rh", "2d", 0.5, 0, 0.5], ["O", "4e", 0.1567, 0.1973, 0.4539], ["O", "4e", 0.2584, 0.7053, 0.4518], ["O", "4e", 0.3444, 0.027, 0.2522]], "relaxed_in": "r²SCAN", "starting_structure": "a calculated one from the Alexandria database"}, "ground_state": {"method": "r²SCAN", "program": "dft", "energy_above_hull_meV_per_atom": 65, "magnetic_order": "ferromagnetic"}, "notes_on_the_results": {"notes": ["By Löwdin's projections, Cu's d orbitals hold 9.10 electrons, and dxy + dx²−y² − (dxz + dyz)/2 − dz² is 0.00, with z along the axis of Vzz. These counts move charge from anions to cations, so they compare only between sites with like neighbours, and to about 0.03 electron. A positive imbalance makes Vzz more positive, but uneven p orbitals, which aren't counted, often outweigh it.", "At Ca, Rh, O1, O2 and O3, a coarser mesh of k-points may change the gradient by up to a quarter, or by 0.04 × 10²¹ V/m² where it is small.", "The remaining notes are on the crystal's structure and ground state.", "The ground state leaves out spin–orbit coupling, which is strong on Rh, and can change or remove the moments, and with them the order and any gap."]}, "run_times": {"this_property": ["r²SCAN single point with electric field gradients, 2 runs (20 atoms, spin-polarised): 90 s (420 k-points) and 4.0 min (840 k-points) on 16 vCPUs (Intel Xeon).", "r²SCAN single point (20 atoms, 400 k-points, spin-polarised): 1.8 min on 16 vCPUs (Intel Xeon).", "Together these used 1.9 vCPU-hours."]}}